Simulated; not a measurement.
{"series": "Ions by the loss of I from GeMe₃₋ₙIₙ, in the gas", "what_changes": "the number of Me ligands that I replaces, n", "about": "These values are gathered from the members' own records, and the series may have further members that aren't given here. A pair of members is compared in the methods that have both. The methods disagree on it if two put it in opposite orders, each by more than any stated margin, and it's otherwise too close to tell if one is within that margin. Signs are counted likewise. A percentage is null where the mean size is within the margin. Agreement between methods doesn't show that they're right.", "quantities": [{"quantity": "the threshold at 0 K of dissociative attachment, with the electron on what is lost, in eV", "methods_and_checks": ["A threshold is the least energy that an electron has to bring for the parts at rest, with no barrier or resonance calculated, and a negative one means that the step gives out energy. Single points in PySCF, in a triple-zeta basis with diffuse functions (quadruple zeta for CCSD(T)), on ωB97X-D3(BJ) structures, with a shared spin–orbit shift and, unless the value is vertical, zero-point energy. A member may never have been made. Each ion has the lowest form that any start reached. Other isomers weren't searched for, and may lie lower. Thresholds of attachment aren't checked against measurements."], "members": [{"member": "e⁻ + GeMe2I → GeMe2 + I⁻", "note": "GeMe2 keeps 1 imaginary mode, of up to 65i cm⁻¹, which pushing the atoms that way didn't remove.", "ωB97M-V": -1.14, "PBE0-D3(BJ)": -0.88, "r²SCAN-D4": -0.86, "B2GP-PLYP-D3(BJ)": -0.94, "CCSD(T)": -1.1}, {"member": "e⁻ + GeMeI2 → GeMeI + I⁻", "ωB97M-V": -1.58, "PBE0-D3(BJ)": -1.33, "r²SCAN-D4": -1.32, "B2GP-PLYP-D3(BJ)": -1.38, "CCSD(T)": -1.54}, {"member": "e⁻ + GeI3 → GeI2 + I⁻", "ωB97M-V": -1.97, "PBE0-D3(BJ)": -1.76, "r²SCAN-D4": -1.77, "B2GP-PLYP-D3(BJ)": -1.8, "CCSD(T)": -1.95}], "agreement": {"margin": 0.05, "all methods": {"on_each_member's_sign": {"agree": 3, "disagree": 0}, "on_each_pair's_order": {"agree": 3, "disagree": 0}}, "PBE0-D3(BJ) against ωB97M-V": {"on_each_member's_sign": {"agree": 3, "disagree": 0}, "on_each_pair's_order": {"agree": 3, "disagree": 0}, "mean_difference": 0.24, "mean_absolute_difference_as_percent_of_the_mean_size": 15.4, "mean_absolute_difference_in_changes_between_members_as_percent_of_their_mean_size": 6.0}, "r²SCAN-D4 against ωB97M-V": {"on_each_member's_sign": {"agree": 3, "disagree": 0}, "on_each_pair's_order": {"agree": 3, "disagree": 0}, "mean_difference": 0.247, "mean_absolute_difference_as_percent_of_the_mean_size": 15.8, "mean_absolute_difference_in_changes_between_members_as_percent_of_their_mean_size": 9.6}, "B2GP-PLYP-D3(BJ) against ωB97M-V": {"on_each_member's_sign": {"agree": 3, "disagree": 0}, "on_each_pair's_order": {"agree": 3, "disagree": 0}, "mean_difference": 0.19, "mean_absolute_difference_as_percent_of_the_mean_size": 12.2, "mean_absolute_difference_in_changes_between_members_as_percent_of_their_mean_size": 3.6}, "CCSD(T) against ωB97M-V": {"on_each_member's_sign": {"agree": 3, "disagree": 0}, "on_each_pair's_order": {"agree": 3, "disagree": 0}, "mean_difference": 0.0333, "mean_absolute_difference_as_percent_of_the_mean_size": 2.1, "mean_absolute_difference_in_changes_between_members_as_percent_of_their_mean_size": 2.4}}}, {"quantity": "the threshold at 0 K of dissociative ionisation, in eV", "methods_and_checks": ["A threshold is the least energy that an electron has to bring for the parts at rest, with no barrier or resonance calculated, and a negative one means that the step gives out energy. Single points in PySCF, in a triple-zeta basis with diffuse functions (quadruple zeta for CCSD(T)), on ωB97X-D3(BJ) structures, with a shared spin–orbit shift and, unless the value is vertical, zero-point energy. A member may never have been made. Each ion has the lowest form that any start reached. Other isomers weren't searched for, and may lie lower. The check that follows covers only the members that are marked as within it. On 16 measured thresholds of dissociative ionisation (of halomethanes, three hydrides and three carbonyls), ωB97M-V is off by a mean of 0.25 eV (2.1%), which passes the limit of 3% that was set beforehand, as do its trends."], "members": [{"member": "e⁻ + GeMe2I → GeMe2⁺ + I + 2 e⁻", "ωB97M-V": 9.62, "PBE0-D3(BJ)": 9.82, "r²SCAN-D4": 9.87, "B2GP-PLYP-D3(BJ)": 9.78, "CCSD(T)": 9.79}, {"member": "e⁻ + GeMeI2 → GeMeI⁺ + I + 2 e⁻", "ωB97M-V": 9.8, "PBE0-D3(BJ)": 9.96, "r²SCAN-D4": 9.96, "B2GP-PLYP-D3(BJ)": 9.9, "CCSD(T)": 9.87}, {"member": "e⁻ + GeI3 → GeI2⁺ (rearranged) + I + 2 e⁻", "note": "GeI2⁺ has 1 new I–I contact at a bonding distance (3.13 Å). So this value isn't comparable with an intact ion's.", "ωB97M-V": 9.86, "PBE0-D3(BJ)": 10.03, "r²SCAN-D4": 10.07, "B2GP-PLYP-D3(BJ)": 9.96, "CCSD(T)": 9.92}], "agreement": {"margin": 0.05, "all methods": {"on_each_member's_sign": {"agree": 3, "disagree": 0}, "on_each_pair's_order": {"agree": 2, "disagree": 0, "too_close_to_tell": 1}}, "PBE0-D3(BJ) against ωB97M-V": {"on_each_member's_sign": {"agree": 3, "disagree": 0}, "on_each_pair's_order": {"agree": 3, "disagree": 0}, "mean_difference": 0.177, "mean_absolute_difference_as_percent_of_the_mean_size": 1.8, "mean_absolute_difference_in_changes_between_members_as_percent_of_their_mean_size": 16.7}, "r²SCAN-D4 against ωB97M-V": {"on_each_member's_sign": {"agree": 3, "disagree": 0}, "on_each_pair's_order": {"agree": 3, "disagree": 0}, "mean_difference": 0.207, "mean_absolute_difference_as_percent_of_the_mean_size": 2.1, "mean_absolute_difference_in_changes_between_members_as_percent_of_their_mean_size": 37.5}, "B2GP-PLYP-D3(BJ) against ωB97M-V": {"on_each_member's_sign": {"agree": 3, "disagree": 0}, "on_each_pair's_order": {"agree": 3, "disagree": 0}, "mean_difference": 0.12, "mean_absolute_difference_as_percent_of_the_mean_size": 1.2, "mean_absolute_difference_in_changes_between_members_as_percent_of_their_mean_size": 25.0}, "CCSD(T) against ωB97M-V": {"on_each_member's_sign": {"agree": 3, "disagree": 0}, "on_each_pair's_order": {"agree": 2, "disagree": 0, "too_close_to_tell": 1}, "mean_difference": 0.1, "mean_absolute_difference_as_percent_of_the_mean_size": 1.0, "mean_absolute_difference_in_changes_between_members_as_percent_of_their_mean_size": 45.8}}}, {"quantity": "the threshold at 0 K of dissociative attachment, with the electron on what remains, in eV", "methods_and_checks": ["A threshold is the least energy that an electron has to bring for the parts at rest, with no barrier or resonance calculated, and a negative one means that the step gives out energy. Single points in PySCF, in a triple-zeta basis with diffuse functions (quadruple zeta for CCSD(T)), on ωB97X-D3(BJ) structures, with a shared spin–orbit shift and, unless the value is vertical, zero-point energy. A member may never have been made. Each ion has the lowest form that any start reached. Other isomers weren't searched for, and may lie lower. Thresholds of attachment aren't checked against measurements."], "members": [{"member": "e⁻ + GeMe2I → GeMe2⁻ + I", "ωB97M-V": 1.32, "PBE0-D3(BJ)": 1.51, "r²SCAN-D4": 1.45, "B2GP-PLYP-D3(BJ)": 1.48, "CCSD(T)": 1.3}, {"member": "e⁻ + GeMeI2 → GeMeI⁻ + I", "ωB97M-V": 0.08, "PBE0-D3(BJ)": 0.32, "r²SCAN-D4": 0.3, "B2GP-PLYP-D3(BJ)": 0.29, "CCSD(T)": 0.1}, {"member": "e⁻ + GeI3 → GeI2⁻ + I", "ωB97M-V": -0.95, "PBE0-D3(BJ)": -0.69, "r²SCAN-D4": -0.7, "B2GP-PLYP-D3(BJ)": -0.71, "CCSD(T)": -0.91}], "agreement": {"margin": 0.05, "all methods": {"on_each_member's_sign": {"agree": 3, "disagree": 0}, "on_each_pair's_order": {"agree": 3, "disagree": 0}}, "PBE0-D3(BJ) against ωB97M-V": {"on_each_member's_sign": {"agree": 3, "disagree": 0}, "on_each_pair's_order": {"agree": 3, "disagree": 0}, "mean_difference": 0.23, "mean_absolute_difference_as_percent_of_the_mean_size": 29.4, "mean_absolute_difference_in_changes_between_members_as_percent_of_their_mean_size": 3.1}, "r²SCAN-D4 against ωB97M-V": {"on_each_member's_sign": {"agree": 3, "disagree": 0}, "on_each_pair's_order": {"agree": 3, "disagree": 0}, "mean_difference": 0.2, "mean_absolute_difference_as_percent_of_the_mean_size": 25.5, "mean_absolute_difference_in_changes_between_members_as_percent_of_their_mean_size": 5.3}, "B2GP-PLYP-D3(BJ) against ωB97M-V": {"on_each_member's_sign": {"agree": 3, "disagree": 0}, "on_each_pair's_order": {"agree": 3, "disagree": 0}, "mean_difference": 0.203, "mean_absolute_difference_as_percent_of_the_mean_size": 26.0, "mean_absolute_difference_in_changes_between_members_as_percent_of_their_mean_size": 3.5}, "CCSD(T) against ωB97M-V": {"on_each_member's_sign": {"agree": 3, "disagree": 0}, "on_each_pair's_order": {"agree": 3, "disagree": 0}, "mean_difference": 0.0133, "mean_absolute_difference_as_percent_of_the_mean_size": 3.4, "mean_absolute_difference_in_changes_between_members_as_percent_of_their_mean_size": 2.6}}}]}